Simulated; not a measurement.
{"formula": "Na3BaSi3", "space_group": "P6_3/m", "property": "relaxed structure and formation energy", "method": {"name": "r²SCAN", "program": "dft", "known_error": "On alloys and other crystals with few anions or none in our tests, it missed measured formation enthalpies by 0.05 eV per atom and volumes by 1.5% on average. Its competing phases and elements may have used any of our builds. Put on one zero, their energies agreed within 0.13 meV per atom in nine of ten, but about one magnetic run in fifty ended in another state."}, "notes": ["A learned potential took the relaxation's first steps, and DFT finished it. No distortion of lower symmetry was looked for, except any that an order of spins or orbitals brings, so the crystal may be unstable against one.", "The hull is built from a list of measured and predicted phases of these elements, in the same method. Most of those were relaxed by a learned potential and then loosely by DFT, which in a few left the potential's cell as it was.", "The states at the Fermi level are averaged over about 0.1 eV.", "The formation energy is relative to bcc Na, bcc Ba and diamond Si.", "Our list of phases has no other structure of this formula, so none was compared."], "structure": {"cell": {"a": 10.92, "c": 3.924}, "sites": [["Na", "6h", 0.32, 0.0991, 0.25], ["Ba", "2c", "1/3", "2/3", 0.25], ["Si", "6h", 0.472, 0.4286, 0.25]], "relaxed_in": "r²SCAN", "before_relaxation": {"source": "a calculated one from the Alexandria database", "space_group": "P6_3/m", "cell": {"a": 10.945, "c": 3.936}, "sites": [["Na", "6h", 0.3172, 0.0996, 0.25], ["Ba", "2c", "1/3", "2/3", 0.25], ["Si", "6h", 0.4736, 0.4285, 0.25]]}}, "values": {"formation_energy_eV_per_atom": -0.209, "energy_above_hull_meV_per_atom": 24, "cohesive_energy_eV_per_atom": 2.96, "band_gap_eV": 0.0, "states_at_fermi_level_per_eV_per_atom": 0.37, "unenhanced_sommerfeld_coefficient_mJ_per_K2_per_mol_of_atoms": 0.86, "density_g_per_cm3": 2.38, "volume_Å3_per_atom": 28.95, "magnetic_order": "none", "dimensions_of_bonding": 3, "is_polar": false, "nearest_neighbours_Å": {"Si–Si": 2.39, "Na–Si": 3.09, "Ba–Si": 3.42}, "neighbours": {"Na": "4 Si (2 at 3.09, 1 at 3.10 and 1 at 3.12 Å), 6 Na (4 at 3.67 and 2 at 3.92 Å) and 2 Ba at 3.88 Å", "Ba": "9 Si (6 at 3.42 and 3 at 3.60 Å), 6 Na at 3.88 Å and 2 Ba at 3.92 Å", "Si": "2 Si at 2.39 Å (110° apart), 4 Na (2 at 3.09, 1 at 3.10 and 1 at 3.12 Å) and 3 Ba (2 at 3.42 and 1 at 3.60 Å)"}, "lowest_mixture_of_other_formulas": [{"formula": "NaBaSi2", "space_group": "Pnma", "share_of_atoms": 0.571, "formation_energy_eV_per_atom": -0.373, "structure_is_from": "OQMD"}, {"formula": "NaSi", "space_group": "C2/c", "share_of_atoms": 0.286, "formation_energy_eV_per_atom": -0.069, "structure_is_from": "the Materials Project"}, {"formula": "Na", "share_of_atoms": 0.143}], "energy_above_that_mixture_meV_per_atom": 24}, "notes_on_the_results": {"notes": ["The relaxed crystal is itself among the listed phases, one from Alexandria.", "No moments survive from a start with parallel spins."]}, "run_times": {"relaxation_and_ground_state": ["The learned potential PET-MAD, first guess at the structure, which DFT may not use (14 atoms): 13 s on 4 vCPUs (AMD EPYC).", "r²SCAN single point, 2 runs (14 atoms): 9 s (144 k-points, light settings) and 43 s (54 k-points, spin-polarised) on 4 vCPUs (Intel Xeon).", "r²SCAN single point, 2 runs (14 atoms): 8 s (325 k-points) and 18 s (144 k-points, spin-polarised, light settings) on 16 vCPUs (Intel Xeon).", "r²SCAN relaxation (14 atoms, 160 k-points, 8 steps): 15 s on 16 vCPUs (Intel Xeon).", "r²SCAN single point with band energies (14 atoms, 160 k-points, bands at 86 k-points): 21 s on 16 vCPUs (Intel Xeon).", "Together these used 21 vCPU-minutes."]}}